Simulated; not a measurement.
{"step": "Zr(N(CH3)2)(Cp)* → Zr(Cp)* + N(CH3)2*", "abbreviations": {"Cp": "cyclopentadienyl, C5H5"}, "face": "D0₂₃-ZrAl₃(110)", "about": "Part of a network of reactions for the thermal atomic layer deposition of ZrAl3 on itself. The slab was cut from the crystal at rev-vdW-DF2's lattice (a = 4.007, c = 17.296 Å), and is 8.6 Å thick, with its lowest 57% of atoms held and Al outermost. In rev-vdW-DF2 it had the lowest surface energy of 26 endings of 5 low-index faces that aren't polar, each in its smallest cell, at chemical potentials midway between those of the film's equilibria with its two neighbouring solids. In rev-vdW-DF2's tests of this slab with Cl, CO and an adatom, a finer k-mesh than the energies' moved an energy of adsorption by up to 0.03 eV (1.9%), a wider cell (where the site was the same) by 0.01 eV (0.7%), and more held layers by 0.05 eV (3.6%), where the percentages are of those energies' mean size. The film is taken to be this form of the crystal, though it may grow in another, or be amorphous.", "method": "Plane-wave PAW DFT in our DFT code. rev-vdW-DF2 made the structures and vibrations, from starts that learned potentials proposed, and r²SCAN+rVV10, optB88-vdW and RPBE are single points on those structures. optB88-vdW is close kin to rev-vdW-DF2, so their agreement shows little, and RPBE has no dispersion, so it binds large fragments too weakly. A star marks what is adsorbed. Each fragment is alone in its cell on a clean face, where a film that grows is crowded and rough. Energies are electronic, with no zero-point energy unless they say so. The slab is Al66Zr18, with its lowest 48 atoms held, in a cell of 1.47 nm² by 27.5 Å, with a dipole correction. Its k-mesh is 2×2 shifted for structures and 3×3 shifted for energies, which are extrapolated from a Gaussian smearing of 0.2 eV. Each energy had a search for lower electronic states. rev-vdW-DF2's also tested for a magnet, and the other methods have spin only where it found one. Wavenumbers are with the slab held still, so by the reduced mass the stretch of a bond to one of its atoms is too low, by up to about half where that atom is much the lighter. Reactants and products are each at their lowest found, and apart, from runs that aren't among those timed here. Atoms count as bonded within 1.22 times the sum of their covalent radii plus 0.1 Å, and hollows of different stacking aren't told apart.", "search": "The learned potential PET-MAD began 18 scans and 40 guesses with the bonds half made, and refined the lowest, which it also tried at 24 other places. Another learned potential climbed from 32 copies of the lowest tops. DFT tried 4 of the lowest paths, and a lower one may exist. Moves between sites and conformers are taken to be faster than the step. One calculator jumped between all these structures, which is the likely cause of any warning on its trajectory's energy.", "known_errors": ["Against 15 barriers of small molecules on Ru, Rh, Ir and NiAl, derived from measurements (three are those of functionals that match molecular beams, one of them RPBE), the mean absolute error was 0.41 eV (46% of the mean size) in rev-vdW-DF2, 0.50 (55%) in r²SCAN+rVV10, 0.35 (39%) in optB88-vdW and 0.16 (18%) in RPBE. On average rev-vdW-DF2 put the 7 from the gas 0.56 eV (77%) too low, the 5 splittings on the surface 0.29 eV (31%) too low and the 3 recombinations 0.28 eV (22%) too high. In rev-vdW-DF2, 29 differences between them of over 0.2 eV (0.87 on average) were 58% off, and 86% had the right sign. So rev-vdW-DF2 missed our pass mark (0.2 eV and 25%, with differences under 50% off and 85% right in sign). RPBE met it. Trends between faces are barely tested. No measured case had a halogen, a precursor or a large ligand, or was on Mo or a silicide.", "In all 26 whole reactions that were checked against tabulated enthalpies (of metal halides, carbonyls and RuO₄), all four methods put the way from the gaseous precursor to the film too far uphill, by a mean 1.6 to 1.9 eV a molecule (47% to 57% of the mean size). Their spread doesn't show this error, and how it's shared among the steps is unknown.", "A random 162 steps were searched again on PET-MAD alone, about three times as hard and from another seed. In rev-vdW-DF2 its top was over 0.1 eV lower (about 14% of a typical barrier) in 24, and that much higher in 11. Only 10 of the lower ones were converged saddles that lead to the products, and those were at most 0.5 eV lower.", "As a test of the program alone, VASP made r²SCAN+rVV10 single points on the same structures for 1099 steps of smaller fragments without spin. Its barriers differed from our DFT code's by a mean 0.004 eV (0.6% of their mean size), and by at most 0.03."], "outcome": "The top is a saddle that was converged on DFT's forces, with a negative curvature along its mode. DFT relaxations from its two sides gave the structures before and after it. Those could stop at 0.05 eV/Å, so either may be a shelf and no true minimum.", "top_above_the_reactants_eV": {"rev-vdW-DF2": 1.02, "r²SCAN+rVV10": 1.15, "optB88-vdW": 0.99, "RPBE": 0.81, "range": "0.34 eV, 34% of their mean size (0.16 eV without RPBE)"}, "reaction_energy_eV": {"rev-vdW-DF2": -0.37, "r²SCAN+rVV10": -0.36, "optB88-vdW": -0.36, "RPBE": -0.59, "range": "0.23 eV, 55% of their mean size (0.01 eV without RPBE)", "signs": "agree"}, "rates": {"about": "By transition-state theory, at kT/h over the highest in free energy of the top and the two sides, with no tunnelling, diffusion or count of equivalent paths. Where two fragments meet, a constant is per site, and is to be multiplied by both coverages. The adsorbate's atoms vibrate harmonically on a rigid slab, with imaginary modes and those under 50 cm⁻¹ raised to that, which understates the entropy of what is loosely bound.", "°C": [200, 300, 400], "forward": {"rev-vdW-DF2_zero_point_change_to_the_top_eV": -0.04, "rev-vdW-DF2_prefactor_over_the_top_at_300_°C_per_s": "9.8e+12", "log10_rate_constant_per_s": {"rev-vdW-DF2": [2.5, 4.4, 5.7], "r²SCAN+rVV10": [1.1, 3.2, 4.7], "optB88-vdW": [2.8, 4.6, 5.9], "RPBE": [4.7, 6.2, 7.2], "range": [3.6, 3.0, 2.5], "range_without_RPBE": [1.7, 1.4, 1.2]}}, "backward": {"rev-vdW-DF2_zero_point_change_to_the_top_eV": -0.05, "rev-vdW-DF2_prefactor_over_the_top_at_300_°C_per_s": "7.7e+12", "log10_rate_constant_per_s": {"rev-vdW-DF2": [-1.4, 1.1, 2.9], "r²SCAN+rVV10": [-2.8, 0.0, 1.9], "optB88-vdW": [-0.9, 1.5, 3.2], "RPBE": [-1.6, 1.0, 2.8], "range": [1.9, 1.5, 1.3], "range_without_RPBE": [1.9, 1.5, 1.3]}}}, "in_rev-vdW-DF2": {"apart": {"Zr(N(CH3)2)(Cp)*": "Zr to 5 Al; N to 1 Al", "Zr(Cp)*": "Zr to 5 Al", "N(CH3)2*": "N to 2 Al"}, "along_the_path": {"before": {"eV_against_the_top_on_the_structures_mesh": -0.99, "parting_Zr1–N6_Å": 2.3, "bonded": "Zr to 5 Al; N to 1 Al"}, "top": {"eV_against_the_top_on_the_structures_mesh": 0.0, "parting_Zr1–N6_Å": 3.7, "bonded": "Zr to 5 Al; N to 1 Al"}, "after": {"eV_against_the_top_on_the_structures_mesh": -0.1, "parting_Zr1–N6_Å": 4.35, "bonded": "Zr to 5 Al and 1 Zr; N to 1 Al and 1 Zr"}}, "at_the_top": {"bonds_to_the_slab_Å": {"Zr1–Al(s)": [2.78, 2.87, 2.89, 2.9, 2.96], "N6–Al(s)": [1.87]}, "own_bonds_Å": {"C2–N6": 1.44, "N6–C7": 1.44, "Zr1–C11": 2.51, "Zr1–C13": 2.53, "C11–C13": 1.42, "Zr1–C15": 2.51, "C13–C15": 1.42, "Zr1–C17": 2.48, "C15–C17": 1.43, "Zr1–C19": 2.48, "C11–C19": 1.42, "C17–C19": 1.43}, "bader_charge_e": -0.07, "bader_charges_e": {"Zr1": 1.2, "C2": 0.35, "N6": -1.33, "C7": 0.34, "C11": -0.14, "C13": -0.15, "C15": -0.16, "C17": -0.17, "C19": -0.17}, "work_function_eV": {"clean": 4.21, "with_it": 3.98}, "largest_move_of_a_slab_atom_Å": 0.39, "wavenumbers_cm-1": "18i 40 51 71 80 93 106 121 142 162 225 246 269 285 289 299 318 493 596 598 758 767 772 821 826 853 866 937 996 998 1037 1045 1050 1056 1094 1109 1154 1217 1243 1343 1353 1376 1395 1404 1415 1416 1416 1431 1448 2796 2831 2866 2871 2922 2960 3127 3129 3140 3147 3155", "structure_Å": "Zr1 0.00 0.00 1.26; C2 -0.07 4.21 2.87; H3 -0.07 3.85 3.92; H4 -0.30 5.29 2.89; H5 0.96 4.09 2.48; N6 -1.01 3.47 2.06; C7 -2.34 3.54 2.60; H8 -2.76 4.57 2.53; H9 -2.36 3.25 3.67; H10 -3.03 2.87 2.05; C11 -0.98 0.25 3.57; H12 -1.81 0.92 3.72; C13 -1.07 -1.13 3.25; H14 -1.99 -1.70 3.11; C15 0.25 -1.65 3.13; H16 0.52 -2.69 2.94; C17 1.17 -0.58 3.37; H18 2.25 -0.66 3.39; C19 0.40 0.59 3.64; H20 0.80 1.58 3.85; Al(s) -0.08 0.11 -1.51; Al(s) -2.55 0.59 0.09; Al(s) -0.65 2.75 0.37; Al(s) 0.49 -2.42 -0.24; Al(s) 2.49 -0.40 -0.18"}}, "run_times": ["a search for a fragment's poses with the learned potential PET-MAD (104 atoms): 913 s on 16 vCPUs (Intel Xeon).", "a search for a step's saddles with the learned potential PET-MAD (104 atoms): 2,066 s on 16 vCPUs (AMD EPYC).", "rev-vdW-DF2 search for a saddle and its ends in our DFT code, with the learned potential PET-MAD choosing the steps, 2 runs (104 atoms): 629 to 801 s each on 16 vCPUs (AMD EPYC, Intel Xeon).", "rev-vdW-DF2 relaxation of a slab in our DFT code (84 atoms): 34 s on 16 vCPUs (Intel Xeon).", "rev-vdW-DF2 single point on a slab in our DFT code, with a search for lower electronic states, 3 runs (84 to 104 atoms): 20 to 559 s each on 16 vCPUs (AMD EPYC, Intel Xeon).", "r²SCAN+rVV10 single point on a slab in our DFT code, with a search for lower electronic states, 2 runs (84 to 104 atoms): 112 to 129 s each on 16 vCPUs (AMD EPYC).", "optB88-vdW single point on a slab in our DFT code, with a search for lower electronic states, 2 runs (84 to 104 atoms): 63 to 71 s each on 16 vCPUs (AMD EPYC).", "RPBE single point on a slab in our DFT code, with a search for lower electronic states, 2 runs (84 to 104 atoms): 30 to 49 s each on 16 vCPUs (AMD EPYC).", "searches for saddles and their ends with a learned potential, and not DFT (104 atoms): 18 s on one shared H100.", "rev-vdW-DF2 force constants of an adsorbate by finite differences in our DFT code, 4 runs (104 atoms): 420 to 1,167 s each on 16 vCPUs (AMD EPYC, Intel Xeon)."]}